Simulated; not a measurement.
{"step": "NH* → H* + N*", "face": "NiSi(111)", "about": "Part of a network of reactions for the thermal atomic layer deposition of NiSi on itself. The slab was cut from the crystal at rev-vdW-DF2's lattice (a = 5.156, b = 3.364, c = 5.600 Å), and is 8.2 Å thick, with its lowest 57% of atoms held and Ni and Si outermost. In rev-vdW-DF2 it had the lowest surface energy, by only 1 to 3%, of 39 endings of 9 low-index faces that aren't polar, each in its smallest cell, at chemical potentials midway between those of the film's equilibria with its two neighbouring solids. In rev-vdW-DF2's tests of this slab with Cl, CO and an adatom, a finer k-mesh than the energies' moved an energy of adsorption by up to 0.01 eV (0.8%), a wider cell (where the site was the same) by 0.009 eV (0.7%), and more held layers by 0.03 eV (2.3%), where the percentages are of those energies' mean size.", "method": "Plane-wave PAW DFT in our DFT code. rev-vdW-DF2 made the structures and vibrations, from starts that learned potentials proposed, and r²SCAN+rVV10, optB88-vdW and RPBE are single points on those structures. optB88-vdW is close kin to rev-vdW-DF2, so their agreement shows little, and RPBE has no dispersion, so it binds large fragments too weakly. A star marks what is adsorbed. Each fragment is alone in its cell on a clean face, where a film that grows is crowded and rough. Energies are electronic, with no zero-point energy unless they say so. The slab is Ni42Si48, with its lowest 51 atoms held, in a cell of 1.16 nm² by 22.5 Å, with a dipole correction. Its k-mesh is 2×2 shifted for structures and 3×3 shifted for energies, which are extrapolated from a Gaussian smearing of 0.2 eV. Each energy had a search for lower electronic states. rev-vdW-DF2's also tested for a magnet, and the other methods have spin only where it found one. Wavenumbers are with the slab held still, so by the reduced mass the stretch of a bond to one of its atoms is too low, by up to about half where that atom is much the lighter. Reactants and products are each at their lowest found, and apart, from runs that aren't among those timed here. Atoms count as bonded within 1.22 times the sum of their covalent radii plus 0.1 Å, and hollows of different stacking aren't told apart.", "search": "The learned potential PET-MAD began 18 scans and 40 guesses with the bonds half made, and refined the lowest, which it also tried at 24 other places. Another learned potential climbed from 32 copies of the lowest tops. DFT tried 3 of the lowest paths, and a lower one may exist. Moves between sites and conformers are taken to be faster than the step. One calculator jumped between all these structures, which is the likely cause of any warning on its trajectory's energy.", "known_errors": ["Against 15 barriers of small molecules on Ru, Rh, Ir and NiAl, derived from measurements (three are those of functionals that match molecular beams, one of them RPBE), the mean absolute error was 0.41 eV (46% of the mean size) in rev-vdW-DF2, 0.50 (55%) in r²SCAN+rVV10, 0.35 (39%) in optB88-vdW and 0.16 (18%) in RPBE. On average rev-vdW-DF2 put the 7 from the gas 0.56 eV (77%) too low, the 5 splittings on the surface 0.29 eV (31%) too low and the 3 recombinations 0.28 eV (22%) too high. In rev-vdW-DF2, 29 differences between them of over 0.2 eV (0.87 on average) were 58% off, and 86% had the right sign. So rev-vdW-DF2 missed our pass mark (0.2 eV and 25%, with differences under 50% off and 85% right in sign). RPBE met it. Trends between faces are barely tested. No measured case had a halogen, a precursor or a large ligand, or was on Mo or a silicide.", "A random 162 steps were searched again on PET-MAD alone, about three times as hard and from another seed. In rev-vdW-DF2 its top was over 0.1 eV lower (about 14% of a typical barrier) in 24, and that much higher in 11. Only 10 of the lower ones were converged saddles that lead to the products, and those were at most 0.5 eV lower.", "As a test of the program alone, VASP made r²SCAN+rVV10 single points on the same structures for 1099 steps of smaller fragments without spin. Its barriers differed from our DFT code's by a mean 0.004 eV (0.6% of their mean size), and by at most 0.03."], "outcome": "The top is a saddle that was converged on DFT's forces, with a negative curvature along its mode. DFT relaxations from its two sides gave the structures before and after it. Those could stop at 0.05 eV/Å, so either may be a shelf and no true minimum.", "top_above_the_reactants_eV": {"rev-vdW-DF2": 1.48, "r²SCAN+rVV10": 1.58, "optB88-vdW": 1.47, "RPBE": 1.48, "range": "0.11 eV, 7% of their mean size (0.11 eV without RPBE)"}, "reaction_energy_eV": {"rev-vdW-DF2": 0.17, "r²SCAN+rVV10": 0.15, "optB88-vdW": 0.12, "RPBE": 0.19, "range": "0.07 eV, 44% of their mean size (0.05 eV without RPBE)", "signs": "agree"}, "rates": {"about": "By transition-state theory, at kT/h over the highest in free energy of the top and the two sides, with no tunnelling, diffusion or count of equivalent paths. Where two fragments meet, a constant is per site, and is to be multiplied by both coverages. The adsorbate's atoms vibrate harmonically on a rigid slab, with imaginary modes and those under 50 cm⁻¹ raised to that, which understates the entropy of what is loosely bound.", "°C": [200, 300, 400], "forward": {"rev-vdW-DF2_zero_point_change_to_the_top_eV": -0.17, "rev-vdW-DF2_prefactor_over_the_top_at_300_°C_per_s": "7.6e+12", "log10_rate_constant_per_s": {"rev-vdW-DF2": [-1.1, 1.4, 3.1], "r²SCAN+rVV10": [-2.2, 0.5, 2.4], "optB88-vdW": [-1.0, 1.5, 3.2], "RPBE": [-1.1, 1.4, 3.1], "range": [1.2, 1.0, 0.8], "range_without_RPBE": [1.2, 1.0, 0.8]}}, "backward": {"rev-vdW-DF2_zero_point_change_to_the_top_eV": -0.07, "rev-vdW-DF2_prefactor_over_the_top_at_300_°C_per_s": "9.6e+12", "log10_rate_constant_per_s": {"rev-vdW-DF2": [-0.3, 2.1, 3.7], "r²SCAN+rVV10": [-1.5, 1.1, 2.9], "optB88-vdW": [-0.7, 1.7, 3.4], "RPBE": [0.0, 2.3, 3.9], "range": [1.5, 1.2, 1.0], "range_without_RPBE": [1.2, 1.0, 0.8]}}}, "in_rev-vdW-DF2": {"apart": {"NH*": "N to 2 Si", "H*": "H to 1 Si", "N*": "N to 3 Si"}, "along_the_path": {"before": {"eV_against_the_top_on_the_structures_mesh": -1.49, "parting_N1–H2_Å": 1.02, "bonded": "N to 2 Si"}, "top": {"eV_against_the_top_on_the_structures_mesh": 0.0, "parting_N1–H2_Å": 1.56, "bonded": "N to 2 Si; H to 1 Si"}, "after": {"eV_against_the_top_on_the_structures_mesh": -0.8, "parting_N1–H2_Å": 3.18, "bonded": "N to 2 Si; H to 1 Si"}}, "at_the_top": {"bonds_to_the_slab_Å": {"N1–Si(s)": [1.72, 1.76], "H2–Si(s)": [1.67]}, "bader_charge_e": -1.99, "bader_charges_e": {"N1": -1.84, "H2": -0.14}, "work_function_eV": {"clean": 4.92, "with_it": 5.08}, "largest_move_of_a_slab_atom_Å": 0.18, "wavenumbers_cm-1": "1349i 291 537 651 805 1275", "structure_Å": "N1 0.00 0.00 0.86; H2 1.21 0.95 1.13; Si(s) -1.00 0.90 -0.21; Si(s) 0.82 -1.15 -0.19; Si(s) 2.29 1.64 0.05"}}, "run_times": ["a search for a fragment's poses with the learned potential PET-MAD (92 atoms): 113 s on 16 vCPUs (AMD EPYC).", "a search for a step's saddles with the learned potential PET-MAD (92 atoms): 1,072 s on 16 vCPUs (AMD EPYC).", "rev-vdW-DF2 search for a saddle and its ends in our DFT code, with the learned potential PET-MAD choosing the steps, 2 runs (92 atoms): 352 to 600 s each on 16 vCPUs (AMD EPYC).", "rev-vdW-DF2 relaxation of a slab in our DFT code (90 atoms): 40 s on 16 vCPUs (AMD EPYC).", "rev-vdW-DF2 single point on a slab in our DFT code, with a search for lower electronic states, 3 runs (90 to 92 atoms): 17 to 319 s each on 16 vCPUs (AMD EPYC).", "r²SCAN+rVV10 single point on a slab in our DFT code, with a search for lower electronic states, 2 runs (90 to 92 atoms): 106 to 172 s each on 16 vCPUs (AMD EPYC).", "optB88-vdW single point on a slab in our DFT code, with a search for lower electronic states, 2 runs (90 to 92 atoms): 37 to 57 s each on 16 vCPUs (AMD EPYC).", "RPBE single point on a slab in our DFT code, with a search for lower electronic states, 2 runs (90 to 92 atoms): 27 to 50 s each on 16 vCPUs (AMD EPYC).", "searches for saddles and their ends with a learned potential, and not DFT (92 atoms): 14 s on one shared H100.", "rev-vdW-DF2 force constants of an adsorbate by finite differences in our DFT code (92 atoms): 233 s on 16 vCPUs (AMD EPYC)."]}